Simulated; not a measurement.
{"formula": "YRhAu2", "space_group": "I-4m2", "property": "electric field gradients and quadrupole couplings", "method": {"name": "r²SCAN", "program": "dft", "known_error": "These runs use's own PAW data, which differ from the ground state's."}, "notes": ["The gradients are for atoms at rest. Vzz is the tensor's principal value of largest size. A coupling is the size of eQVzz/h, for the isotope's tabulated quadrupole moment Q (Stone, IAEA, INDC(NDS)-0833, 2021). A site's number counts its element's sites in the structure's order.", "Spin–orbit coupling is left out, which can move the gradients at and beside Au. In our tests it moved some heavy elements' by next to nothing, and Bi's in Bi₂Se₃ by over half."], "caution": "Some of these results are doubtful; see the notes after them.", "values": {"sites": {"Y": {"Vzz_1e21_V_per_m2": -2.65, "asymmetry": 0.0}, "Rh": {"Vzz_1e21_V_per_m2": 7.32, "asymmetry": 0.0}, "Au1": {"Vzz_1e21_V_per_m2": -26.9, "asymmetry": 0.0, "Vzz_axis": "along c", "isotope": "197Au", "quadrupole_coupling_size_MHz": 356, "highest_NQR_line_MHz": 178}, "Au2": {"Vzz_1e21_V_per_m2": 21.1, "asymmetry": 0.0, "Vzz_axis": "along c", "isotope": "197Au", "quadrupole_coupling_size_MHz": 279, "highest_NQR_line_MHz": 140}}}, "structure": {"cell": {"a": 4.203, "c": 8.306}, "sites": [["Y", "2a", 0, 0, 0], ["Rh", "2c", 0, 0.5, 0.25], ["Au", "2b", 0, 0, 0.5], ["Au", "2d", 0, 0.5, 0.75]], "relaxed_in": "r²SCAN", "starting_structure": "a calculated one from the Alexandria database"}, "ground_state": {"method": "r²SCAN", "program": "dft", "energy_above_hull_meV_per_atom": 45, "magnetic_order": "none"}, "notes_on_the_results": {"notes": ["By Löwdin's projections in the DFT code, Au1's d orbitals hold 9.65 electrons, and dxy + dx²−y² − (dxz + dyz)/2 − dz² is −0.04, with z along the axis of Vzz; Au2's d orbitals hold 9.62 electrons, and dxy + dx²−y² − (dxz + dyz)/2 − dz² is +0.01, with z along the axis of Vzz. These counts move charge from anions to cations, so they compare only between sites with like neighbours, and to about 0.03 electron. A positive imbalance makes Vzz more positive, but uneven p orbitals, which aren't counted, often outweigh it.", "The gradient at Au1 and Au2 is less sure than the known error says. Those of linear gold(I) were 11 to 38% too small, and those of square-planar gold(III) up to 1.9 mm/s off, most of all where the measured one is near zero.", "At Y and Rh, a coarser mesh of k-points may change the gradient by up to a quarter, or by 0.04 × 10²¹ V/m² where it is small."]}, "run_times": {"this_property": ["r²SCAN single point with electric field gradients (4 atoms, 16,000 k-points): 2.1 min on 4 vCPUs (Intel Xeon).", "r²SCAN single point with electric field gradients on a coarser k-mesh as a check (4 atoms, 5,488 k-points): 82 s on 4 vCPUs (Intel Xeon).", "r²SCAN single point (4 atoms, 3,200 k-points): 32 s on 4 vCPUs (Intel Xeon).", "Together these used 16 vCPU-minutes."]}}